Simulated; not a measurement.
{"formula": "La2Pt4ZnAs3", "space_group": "P-4m2", "property": "relaxed structure and formation energy", "method": {"name": "r²SCAN", "program": "our DFT code", "known_error": "On compounds other than oxides and halides in our tests, it missed measured formation enthalpies by 0.06 eV per atom and volumes by 1.6% on average. Its competing phases and elements may have used any of our builds. Put on one zero, their energies agreed within 0.13 meV per atom in nine of ten, but about one magnetic run in fifty ended in another state."}, "notes": ["A learned potential took the relaxation's first steps, and DFT finished it. No distortion of lower symmetry was looked for, except any that an order of spins or orbitals brings, so the crystal may be unstable against one.", "The values with spin–orbit coupling rest on a further run, with no atom moved. All the others leave it out. In our tests on six compounds, our DFT code and VASP differed by 0.01 eV per atom on average in the coupling's effect on the formation energy.", "The hull is built from a list of measured and predicted phases of these elements, in the same method. Most of those were relaxed by a learned potential and then loosely by DFT, which in a few left the potential's cell as it was.", "In our tests the cohesive energies of 22 transition metals missed by 0.4 eV per atom on average, and a compound carries its elements' errors in proportion.", "The states at the Fermi level are averaged over about 0.1 eV.", "A label such as Pt1 counts that element's sites, in the structure's order.", "Our list of phases has no other structure of this formula, so none was compared."], "values": {"formation_energy_eV_per_atom": -1.009, "energy_above_hull_meV_per_atom": 108, "cohesive_energy_eV_per_atom": 5.08, "band_gap_eV": 0.0, "states_at_fermi_level_per_eV_per_atom": 0.44, "unenhanced_sommerfeld_coefficient_mJ_per_K2_per_mol_of_atoms": 1.04, "density_g_per_cm3": 11.47, "volume_Å3_per_atom": 19.51, "magnetic_order": "none", "formation_energy_with_spin_orbit_eV_per_atom": -0.987, "band_gap_with_spin_orbit_eV": 0.0, "states_at_fermi_level_with_spin_orbit_per_eV_per_atom": 0.47, "dimensions_of_bonding": 3, "is_polar": false, "nearest_neighbours_Å": {"Pt–As": 2.47, "Pt–Zn": 2.52, "La–Pt": 3.3}, "neighbours": {"La": "8 Pt (4 at 3.30 and 4 at 3.39 Å), 6 As (4 at 3.31 and 2 at 3.39 Å) and 2 Zn at 3.39 Å [LaAs₆ trigonal prism; 1 more As at 3.80 Å]", "Pt1 and Pt2": "4 As at 2.58 Å, 4 Pt at 3.11 Å and 4 La at 3.30 Å [PtAs₄ tetrahedron, angles 106 to 117°]", "Pt3": "3 As (1 at 2.47 and 2 at 2.52 Å), 2 Zn at 2.52 Å and 4 La at 3.39 Å", "Zn": "4 Pt at 2.52 Å, 4 As at 3.11 Å and 4 La at 3.39 Å", "As1": "4 Pt at 2.52 Å, 4 Zn at 3.11 Å and 4 La at 3.39 Å", "As2": "5 Pt (1 at 2.47 and 4 at 2.58 Å) and 4 La at 3.31 Å"}, "lowest_mixture_of_other_formulas": [{"formula": "LaPtAs", "space_group": "P6_3/mmc", "share_of_atoms": 0.554, "formation_energy_eV_per_atom": -1.473, "structure_is_by_analogy": true}, {"formula": "PtZn", "space_group": "P4/mmm", "share_of_atoms": 0.2, "formation_energy_eV_per_atom": -0.632, "structure_is_from": "the Materials Project"}, {"formula": "PtAs2", "space_group": "Pa-3", "share_of_atoms": 0.162, "formation_energy_eV_per_atom": -0.592, "structure_is_from": "the Materials Project"}, {"formula": "La2Pt8As", "space_group": "Amm2", "share_of_atoms": 0.085, "formation_energy_eV_per_atom": -0.944, "structure_is_by_analogy": true}], "energy_above_that_mixture_meV_per_atom": 108}, "structure": {"cell": {"a": 4.402, "c": 10.07}, "sites": [["La", "2g", 0, 0.5, 0.2444], ["Pt", "1a", 0, 0, 0], ["Pt", "1b", 0.5, 0.5, 0], ["Pt", "2g", 0, 0.5, 0.6221], ["Zn", "1c", 0.5, 0.5, 0.5], ["As", "1d", 0, 0, 0.5], ["As", "2g", 0, 0.5, 0.867]], "relaxed_in": "r²SCAN", "before_relaxation": {"source": "a calculated one from the Alexandria database", "space_group": "P-4m2", "cell": {"a": 4.414, "c": 10.21}, "sites": [["La", "2g", 0, 0.5, 0.2445], ["Pt", "1a", 0, 0, 0], ["Pt", "1b", 0.5, 0.5, 0], ["Pt", "2g", 0, 0.5, 0.6247], ["Zn", "1c", 0.5, 0.5, 0.5], ["As", "1d", 0, 0, 0.5], ["As", "2g", 0, 0.5, 0.8669]]}}, "notes_on_the_results": {"notes": ["Through its 6 As, La shares faces with 2 La, edges with 2 La, 9 Pt and 2 Zn, and corners with 8 La (La–As–La 125 to 140°), 10 Pt and 4 Zn. Through their 4 As, Pt1 and Pt2 each share edges with 4 La and 4 Pt, and corners with 8 La and 8 Pt (Pt–As–Pt 117 to 121°). Through its 3 As, Pt3 shares edges with 5 La and 2 Zn, and corners with 2 La, 10 Pt (Pt–As–Pt 104 to 122°) and 4 Zn. Through its 4 As, Zn shares edges with 4 La, 4 Pt and 4 Zn, and corners with 8 La, 8 Pt and 4 Zn (Zn–As–Zn 180°).", "The formation energy is relative to double hcp La, fcc Pt, hcp Zn and black As (not its usual form).", "No lower state came from starting with parallel or opposed spins."]}, "run_times": {"relaxation_and_ground_state": ["The learned potential PET-MAD, first guess at the structure, which DFT may not use (10 atoms): 10 s on 4 vCPUs (AMD EPYC).", "Our DFT code, r²SCAN single point, 9 runs (10 atoms): from 14 s (196 k-points, light settings) to 36 s (432 k-points) on 4 vCPUs (Intel Xeon), summing to 3.8 min.", "Our DFT code, r²SCAN single point, 3 runs (20 atoms, spin-polarised, light settings): from 28 s (96 k-points) to 60 s (128 k-points) on 16 vCPUs (Intel Xeon), summing to 2.0 min.", "Our DFT code, r²SCAN relaxation (10 atoms, 196 k-points, 5 steps): 40 s on 4 vCPUs (Intel Xeon).", "Our DFT code, r²SCAN single point with band energies (10 atoms, 256 k-points, bands at 115 k-points): 15 s on 16 vCPUs (Intel Xeon).", "Our DFT code, r²SCAN single point with density of states (10 atoms, 147 k-points, 1,176-point k-mesh for the density of states): 14 s on 16 vCPUs (Intel Xeon).", "Our DFT code, r²SCAN+SOC single point with density of states (10 atoms, 147 k-points, 1,176-point k-mesh for the density of states): 50 s on 16 vCPUs (Intel Xeon).", "Together these used 71 vCPU-minutes."]}}